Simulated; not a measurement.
{"formula": "BaAg2AlF8", "space_group": "P-1", "property": "magnetic ordering temperature, exchange couplings and magnons", "method": {"name": "r²SCAN fit to collinear orders' energies, with a classical Monte Carlo", "program": "The DFT code and UppASD 6.0.2", "known_error": "Our tests had too few crystals with such spins to give its error."}, "notes": ["These values belong to the calculated collinear order, which may well not be the real one, and another order would have others.", "The Curie–Weiss temperature is much rougher than an ordering temperature, and can have the wrong sign where couplings compete.", "A coupling's neighbours are the number of such pairs that an atom of its first site has, on average.", "With the same couplings, quantum spins S would have mean-field and Curie–Weiss temperatures (S + 1)/S times as large as these classical ones.", "The remaining notes are on the crystal's structure and ground state.", "r²SCAN can choose the wrong magnetic order, or give one to a crystal that really has none."], "caution": "The crystal's structure or ground state is in some doubt; see the notes after the results.", "values": {"curie_temperature_K": null, "mean_field_temperature_K": null, "curie_weiss_temperature_K": 307, "model_keeps_the_order": true, "magnon_bandwidth_meV": null, "mean_spins_with_what_they_induce_μB": {"Ag": 0.5}, "chief_couplings": [{"pair": "Ag–Ag", "distance_Å": 3.46, "neighbours": 1, "J_meV": 1.2}, {"pair": "Ag–Ag", "distance_Å": 3.67, "neighbours": 1, "J_meV": 78.9}, {"pair": "Ag–Ag", "distance_Å": 3.95, "neighbours": 1, "J_meV": 1.0}, {"pair": "Ag–Ag", "distance_Å": 4.95, "neighbours": 2, "J_meV": 0.5}, {"pair": "Ag–Ag", "distance_Å": 5.68, "neighbours": 1, "J_meV": -1.0}, {"pair": "Ag–Ag", "distance_Å": 6.49, "neighbours": 1, "J_meV": 0.3}, {"pair": "Ag–Ag", "distance_Å": 6.73, "neighbours": 2, "J_meV": -0.45}, {"pair": "Ag–Ag", "distance_Å": 6.88, "neighbours": 2, "J_meV": -0.5}]}, "structure": {"cell": {"a": 5.182, "b": 4.951, "c": 6.883, "alpha": 67.01, "beta": 85.43, "gamma": 82.66}, "sites": [["Ag", "2i", 0.4694, 0.4075, 0.2859], ["Ba", "1a", 0, 0, 0], ["Al", "1b", 0, 0, 0.5], ["F", "2i", 0.0137, 0.6785, 0.7491], ["F", "2i", 0.2252, 0.7964, 0.3793], ["F", "2i", 0.2648, 0.1222, 0.5876], ["F", "2i", 0.4591, 0.2509, 1.0147]], "relaxed_in": "r²SCAN", "starting_structure": "a calculated one from the Alexandria database"}, "ground_state": {"method": "r²SCAN", "program": "dft", "energy_above_hull_meV_per_atom": 70, "magnetic_order": "ferromagnetic", "kind_of_order_is_decided_in_this_method": false}, "notes_on_the_results": {"notes": ["The couplings are from the energies of collinear orders, with the relaxed crystal held. 25 runs were made, in cells of up to 24 atoms, of which 2 are left out, for moments that changed their sizes or directions. The k-meshes have 60 to 120 points.", "They are fitted to E = −Σ J e·e over pairs of unit vectors, so a positive J favours parallel spins. There are 13 couplings, out to 7.2 Å, which take in those of longer bonds. Of the couplings, 5 are too small to tell from none, and taken as none. The fit has no separate term for 4 bonds within that reach, the shortest at 6.45 Å, so their couplings are either missing or taken in by others. The fit misses the energies by 0.20 meV per spin, where those energies span 81 meV per spin. Divalent silver is like divalent copper, for which KCuF₃ came out over four times too warm, and it has hardly been tested here.", "All of one atom's couplings add up to: Ag +79.4 meV.", "In the model this order is stable against every small turn, so no spiral, canting or other order lies lower.", "In a classical Monte Carlo (UppASD) it is disordered even at a twenty-fifth of the 307 K of mean field, so no ordering temperature or magnons are given. Its couplings of over a twentieth of the strongest join the spins only into small groups.", "The remaining notes are on the crystal's structure and ground state.", "The crystal's relaxation moved far from the starting structure.", "The magnetic order is undecided, since the lowest states are too close to rank with confidence.", "In r²SCAN, a gap as narrow as this crystal's is often half the real one, or less."]}, "run_times": {"this_property": ["r²SCAN single point, 25 runs (spin-polarised): from 8 s to 57 s (both of those: 24 atoms, 72 k-points) on 16 vCPUs (AMD EPYC), summing to 7.6 min.", "UppASD, classical Heisenberg Monte Carlo temperature scan with the model's ground state and spin waves (2 spins and 11 couplings per cell, supercells of some thousands of spins): 6 s on 16 vCPUs (AMD EPYC).", "Together these used 2.1 vCPU-hours."]}}